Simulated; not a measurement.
{"formula": "RbTcO3", "space_group": "P-1", "property": "refractive index and optical absorption", "method": {"name": "r²SCAN by independent particles, moved to HSE06's gap, without excitons, local fields, phonons or spin–orbit coupling", "program": "dft", "known_error": "We have no test on magnets, and in our tests on 54 other crystals with direct gaps over 1.2 eV, it missed the refractive index measured below the gap by 3% on average."}, "notes": ["The onsets share the error of HSE06's gap. In our one test on a magnet of a 4d or 5d metal HSE06's gap was about 2 eV wider than the measured one, and in 44 magnetic insulators of 3d metals it missed by 0.7 eV on average.", "Coordinates of k are in the reciprocal axes of the conventional cell.", "The remaining notes are on the crystal's structure and ground state.", "r²SCAN can choose the wrong magnetic order, or give one to a crystal that really has none."], "caution": "Some of these results are doubtful; see the notes after them.", "values": {"refractive_index_at_long_wavelengths": 2.01, "electronic_permittivity": 4.07, "refractive_index_at_589_nm": 2.16, "refractive_index_at_589_nm_by_polarisation": {"at 41° from b": 1.81, "at 21° from c": 2.03, "at 24° from a": 2.64}, "birefringence_at_long_wavelengths": 0.527, "birefringence_at_589_nm": 0.83, "abbe_number": 4.5, "onset_of_direct_absorption_at_1_per_μm_eV": 2.77, "onset_above_band_gap_eV": 0.21, "onset_of_direct_absorption_at_10_per_μm_eV": 2.78, "direct_absorption_at_589_nm_per_μm": 0, "efficiency_of_an_ideal_solar_cell_0.5_μm_thick_by_direct_absorption_percent": 6.8}, "structure": {"cell": {"a": 5.121, "b": 6.24, "c": 6.718, "alpha": 114.88, "beta": 98.5, "gamma": 91.96}, "sites": [["Rb", "2i", 0.2455, 0.321, 0.1751], ["Tc", "2i", 0.2284, 0.9717, 0.5547], ["O", "2i", 0.01, 0.778, 0.2889], ["O", "2i", 0.2555, 0.8816, 0.7706], ["O", "2i", 0.4636, 0.2142, 0.5689]], "relaxed_in": "r²SCAN", "starting_structure": "a calculated one from the Alexandria database"}, "ground_state": {"method": "r²SCAN", "program": "dft", "energy_above_hull_meV_per_atom": 8, "magnetic_order": "antiferromagnetic"}, "notes_on_the_results": {"notes": ["Every transition is moved up by 1.39 eV, which makes the least direct gap 2.77 eV, as in HSE06. The band gap in HSE06 is 2.56 eV, and without phonons nothing is absorbed between the two.", "The transition across r²SCAN's least direct gap, at the zone-boundary point k = (0.5, −0.5, 0), is weak: its Kane energy 2|p|²/m is 0.38 eV, as a mean over polarisations. No transition at that point up to 3.0 eV higher has a mean Kane energy of 1 eV. But absorption is strong just above that gap, so the transition across the least direct gap doesn't describe the edge.", "Some polarisation reaches 1 per μm at 2.77 eV, and at 4.00 eV all of them do, a spread of 1.23 eV. The first polarisation lies at 21° from a and the last at 47° from c, 55° apart. In between, the strongest absorption falls back to 1.7 per μm, at 3.82 eV.", "Up to 10 eV, the mean ε₂, smoothed by 0.1 eV, has 8 peaks, of which the lowest in energy and the most prominent are 5.1 at 2.9 eV, 5.7 at 4.7 eV, 4.9 at 7.5 eV and 4.5 at 10.0 eV.", "The mean indices, the absorption, its onsets and the efficiency are from n and k averaged over the three principal polarisations, whose permittivities are the eigenvalues of the complex tensor. The electronic permittivity is the mean of those eigenvalues in the static limit, and so needn't be the mean index squared.", "Sunlight (AM1.5G) offers 5.5 mA/cm² above the band gap of 2.56 eV, of which a film 500 nm thick on a mirror, with no reflection at its front, absorbs 3.3 by direct transitions. With only the radiative loss of a perfect absorber with that gap, a film's efficiency would be 6.8%. That is as uncertain as the absorption near the edge.", "The shift exceeds the gap that it corrects, so the strength of the absorption near the edge is uncertain. Where that absorption is strong, the index is uncertain too, even at long wavelengths. In a magnet one shift for all transitions is crude, and those within an ion's own shell, which colour many such crystals, are missing.", "The remaining notes are on the crystal's structure and ground state.", "Learned potentials relaxed some other structures of this formula and put them higher, and DFT didn't calculate them, so one may still be lower.", "Without a U, the gap in r²SCAN of a compound with moments on an open d shell can be several times too narrow."]}, "run_times": {"this_property": ["HSE06 single point with band energies (10 atoms, 36 k-points, bands at 6 k-points, spin-polarised): 1.8 min on 16 vCPUs (Intel Xeon).", "r²SCAN single point with independent-particle optics (10 atoms, 210 k-points, 105-point k-mesh for the optics, 90 bands, k·p interpolation between the k-points, spin-polarised): 77 s on 16 vCPUs (Intel Xeon).", "r²SCAN single point with independent-particle optics (10 atoms, 210 k-points, 1 k-point for the optics, 25 empty bands, spin-polarised): 70 s on 16 vCPUs (Intel Xeon).", "Together these used 67 vCPU-minutes."]}}